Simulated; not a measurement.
{"formula": "Ga(NH3)F3", "space_group": "Aem2", "property": "band gap", "method": {"name": "HSE06, without phonons or spin–orbit coupling, but for the values that name the coupling", "program": "dft"}, "notes": ["HSE06's band edges were sought on its k-mesh, at points where the ground state's bands lie at or near their edges, and where its own levels pointed to a narrower gap. So a place that symmetry doesn't fix is usually taken from those bands, and is only rough.", "Coordinates of k are in the reciprocal axes of the conventional cell."], "values": {"band_gap_eV": 7.68, "gap_type": "indirect", "valence_top_at": "near k = (0.5, 0.52, 0)", "conduction_bottom_at": "Γ", "least_direct_gap_eV": 7.77, "least_direct_gap_at": "Γ", "band_gap_with_spin_orbit_eV": 7.68}, "structure": {"cell": {"a": 5.416, "b": 5.428, "c": 9.566}, "sites": [["Ga", "4c", 0.2514, 0.25, 0], ["N", "4c", 0.2022, 0.25, 0.2038], ["H", "4c", 0.0198, 0.25, 0.2319], ["H", "8d", 0.2813, 0.0981, 0.2481], ["F", "4a", 0, 0, 0.4765], ["F", "4b", 0.5, 0, 0.0175], ["F", "4c", 0.2951, 0.25, 0.8087]], "relaxed_in": "r²SCAN+rVV10", "starting_structure": "a measured one from the Crystallography Open Database"}, "ground_state": {"method": "r²SCAN+rVV10", "program": "dft", "energy_above_hull_meV_per_atom": 0, "band_gap_eV": 6.34, "magnetic_order": "none"}, "notes_on_the_results": {"notes": ["Spin–orbit coupling doesn't change the gap in r²SCAN on this structure, and so is taken not to change HSE06's."], "on_the_method": {"known_error": "In our tests on 19 halides to which it gave over 6 eV, HSE06 was 2 eV narrower than the measured gap on average."}}, "run_times": {"this_property": ["HSE06 single point with band energies (16 atoms, 36 k-points, bands at 6 k-points): 39 s on 16 vCPUs (Intel Xeon).", "r²SCAN single point, 2 runs (16 atoms): 11 s (72 k-points) and 22 s (256 k-points) on 4 vCPUs (AMD EPYC).", "r²SCAN single point with band energies (16 atoms, 72 k-points, bands at 101 k-points): 8 s on 16 vCPUs (AMD EPYC).", "r²SCAN single point with band energies, 2 runs (16 atoms, 72 k-points): 11 s (bands at 14 k-points) and 11 s (bands at 17 k-points) on 4 vCPUs (AMD EPYC).", "r²SCAN+SOC single point with band energies (16 atoms, 72 k-points, with a search for the band edges over many further k-points): 17 s on 16 vCPUs (AMD EPYC).", "Together these used 21 vCPU-minutes.", "Of these, the runs added for a study of the band edges with spin–orbit coupling (methods run: r²SCAN, r²SCAN+SOC) used 10 vCPU-minutes.", "A calculation may also rest on runs that weren't added for it."]}}